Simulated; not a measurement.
{"formula": "BaLa2PtO5", "space_group": "P4/mbm", "property": "point defect", "of": {"defect": "F on O's site", "site": ["O", "2b", 0, 0, 0.5]}, "method": {"name": "HSE06 supercell at one k-point, with the atoms held where r²SCAN left them after a search in PBEsol, and corrected for its size", "program": "VASP 6.6.1, with our DFT code for the band gap and the permittivities, and pydefect 0.10.1 for the correction", "known_error": "Twenty donors' levels were 0.13 eV from measured ones on average, but the eight deeper than 0.1 eV were 0.3 off and the worst 1.2."}, "notes": ["Charges from +1 to −1 were calculated, in a supercell of 72 atoms whose images lie 11.4 Å apart. There, at one mean-value k-point, away from Γ, VASP relaxed twelve defect structures with PBEsol, and then, with r²SCAN, the best at each charge that the defect held. A relaxation stops, often at its first step in the second functional, once it is predicted to gain under 4 meV more in the first or 8 meV in the second, and that gain is counted. One that runs out of steps may have up to 50 meV left. The size correction (after Kumagai and Oba) uses a static permittivity of 27 to 31 by axis. Of two sites it is on the one that is lowest at a charge of +1, by 1.19 eV in PBEsol. Its other charges were started only there, and on another site its levels may differ.", "Only the nearest neighbours are listed, so longer bonds may be left out.", "In such a compound of Pt, HSE06's gap may be too wide as well as too narrow, and the levels' depths err with it.", "The remaining notes are on the crystal's structure and ground state.", "In our tests on compounds of Rh, Ir, Pd, Pt or Au with oxygen or a halogen, the gap in r²SCAN was typically 30 to 50% narrower than HSE06's, which may itself be too wide.", "With spin–orbit coupling a gap in r²SCAN is usually too narrow, so it needn't be nearer the real one than the gap without."], "caution": "Some of these results are doubtful; see the notes after them.", "values": {"host_band_gap_eV": 3.67, "stable_charges": null, "transition_levels": [{"charges": "+1/-1", "above_valence_band_eV": null, "below_conduction_band_eV": null}]}, "structure": {"cell": {"a": 6.908, "c": 5.945}, "sites": [["Ba", "2a", 0, 0, 0], ["La", "4h", 0.1753, 0.6753, 0.5], ["Pt", "2d", 0, 0.5, 0], ["O", "2b", 0, 0, 0.5], ["O", "8k", 0.3586, 0.8586, 0.2464]], "relaxed_in": "r²SCAN", "starting_structure": "a measured one from the Crystallography Open Database"}, "ground_state": {"method": "r²SCAN", "program": "our DFT code", "energy_above_hull_meV_per_atom": 0, "magnetic_order": "none"}, "notes_on_the_results": {"notes": ["VASP then ran HSE06 on four of the defect's structures and on the perfect cell, with the atoms held. Those are the states that were stable in r²SCAN or might become so, and the hybrid hasn't tested any other charge. The valence-band top is the perfect cell's highest level, moved by r²SCAN's step from its k-point to the true top, and the gap of 3.7 eV is HSE06's by our DFT code. These values leave out spin–orbit coupling, which narrows the ground state's gap by 0.14 eV.", "The study in r²SCAN has these doubts. An electron traps itself beside it by 0.81 eV, and in the perfect crystal by 0.69 eV, so the defect hardly binds it, and the energy and levels at a charge of 0 aren't counted. The hybrid ran only on its structures, so a level beside a charge of 0 isn't settled here either.", "As the Fermi level rises through the gap, the defect's charge seems to go from +1 to −1. (+1/−1) isn't settled: at a charge of 0, the study in r²SCAN, with self-interaction taken out, traps its electron, and the hybrid binds it less than that study does, and by under 0.6 eV if at all, on a structure from that study. Whatever that state's energy, the charges +1 and −1 cross 3.13 eV above the valence-band top and 0.54 eV below the conduction-band bottom, so the donor level is at least that deep. The charge of −1 may not be stable at all, since the state at a charge of 0 may lie lower.", "Counting from the valence-band top, the study from r²SCAN's energies, in the same gap, has (+1/0) at 2.86 eV; (0/−1) unsettled at 3.28 eV. That study's energy at a charge of 0 isn't plain r²SCAN's, whose self-interaction tends to spread a carrier. The trapped electron's energy is taken from its orbital, as calculated in the same structure without that carrier. Not all of that study's levels are settled.", "At a charge of +1, it has 4 La at 2.64 Å, 8 O at 3.00 Å and 2 Ba at 3.03 Å, where O had 4 La at 2.55 Å, 2 Ba at 2.97 Å and 8 O at 3.06 Å. At a charge of −1, it has 4 La at 2.56 to 2.74 Å, 8 O at 2.66 to 3.17 Å and 1 Ba at 2.76 Å, where O had 4 La at 2.55 Å, 2 Ba at 2.97 Å and 8 O at 3.06 Å (of which 1 Ba is now 3.33 Å away), and lies 0.4 Å off the site, and one O atom has moved 0.7 Å towards the defect's site.", "With self-interaction taken out, the study in r²SCAN traps an electron 0.81 eV from the conduction-band bottom, at a charge of 0. Methods can differ by half an eV or more on such a carrier, even on one structure.", "Much of the conduction-band bottom lies on La, whose 4f levels r²SCAN misplaces, so the defect's levels are less sure than usual. At a charge of −1 the extra electrons spread widely from each of the search's usual starting structures that settled in PBEsol, whose conduction band lies too low. So four distorted starting structures were relaxed again at a k-point where that band lies 0.27 eV higher. The lowest structure that kept those electrons localised was relaxed in r²SCAN at the usual k-point, and kept them there too.", "These further numbers aren't settled. A state at a charge of 0 isn't counted, since a carrier is bound less than in r²SCAN with its self-interaction taken out. If it is counted, then by HSE06's own states, at +1, 0 and −1, the metastable (+1/0) lies 0.24 eV below the conduction-band bottom."]}, "run_times": {"this_property": ["Our DFT code, r²SCAN single point (18 atoms, 36 k-points): 10 s on 4 vCPUs (AMD EPYC).", "Our DFT code, HSE06 single point with band energies (18 atoms, 36 k-points, bands at 4 k-points): 2.1 min on 16 vCPUs (AMD EPYC).", "Our DFT code, r²SCAN single point with band energies (18 atoms, 5×5×5 k-mesh, bands at 4 k-points): 15 s on 4 vCPUs (AMD EPYC).", "Our DFT code, r²SCAN DFPT Γ-point phonons, permittivity and Born charges with their ground state (18 atoms, 36 k-points, further k-points of its own for the field's response): 43 s on 16 vCPUs (AMD EPYC).", "pydefect, finite-size charge corrections, 18 runs: 2 to 3 s each on 4 vCPUs (AMD EPYC), summing to 43 s.", "Its runs, timed or not, include those on the perfect crystal, and the semilocal search for the defect's structures."]}}